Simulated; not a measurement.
{"formula": "Rb3Bi5Cu2S10", "space_group": "Pnnm", "property": "refractive index and optical absorption", "method": {"name": "r²SCAN with spin–orbit coupling, by independent particles, with the shift that would give HSE06's gap without the coupling, and without excitons, local fields or phonons", "program": "dft", "known_error": "In our tests it missed 15 measured gaps of compounds of Tl, Pb or Bi by 0.4 eV on average, mostly too low, and eight refractive indices were 4% too high."}, "notes": ["Each transition is smeared by 0.1 eV, which limits how well an onset is placed.", "The remaining notes are on the crystal's structure and ground state.", "The ground state's band edges weren't searched for again with spin–orbit coupling, so its gap with that may be too wide. The ground state's two gaps alone don't show whether spin–orbit coupling has inverted the bands.", "r²SCAN+rVV10 puts Cu's and Ag's filled d levels too high, so such a compound's gap is typically 0.6 to 1.1 eV too narrow, and can close.", "With spin–orbit coupling a gap in r²SCAN+rVV10 is usually too narrow, unless the bands are inverted, so it needn't be nearer the real one than the gap without."], "caution": "Some of these results are doubtful; see the notes after them.", "values": {"refractive_index_at_long_wavelengths": 3.03, "electronic_permittivity": 9.19, "refractive_index_at_589_nm": 3.73, "refractive_index_at_589_nm_by_polarisation": {"along a": 3.57, "along b": 3.95, "along c": 3.67}, "birefringence_at_long_wavelengths": 0.223, "birefringence_at_589_nm": 0.382, "abbe_number": null, "onset_of_direct_absorption_at_1_per_μm_eV": 1.15, "onset_above_band_gap_eV": 0.04, "onset_of_direct_absorption_at_10_per_μm_eV": 2.18, "direct_absorption_at_589_nm_per_μm": 5.1, "efficiency_of_an_ideal_solar_cell_0.5_μm_thick_by_direct_absorption_percent": 30.4}, "structure": {"cell": {"a": 14.574, "b": 17.741, "c": 4.037}, "sites": [["Rb", "2a", 0, 0, 0], ["Rb", "4g", 0.4753, 0.2495, 0], ["Bi", "2c", 0, 0.5, 0], ["Bi", "4g", 0.2637, 0.6061, 0], ["Bi", "4g", 0.2837, 0.9062, 0], ["Cu", "4g", 0.2172, 0.2572, 0], ["S", "4g", 0.095, 0.3615, 0], ["S", "4g", 0.1251, 0.1503, 0], ["S", "4g", 0.2031, 0.7711, 0], ["S", "4g", 0.3313, 0.4664, 0], ["S", "4g", 0.3805, 0.0567, 0]], "relaxed_in": "r²SCAN+rVV10", "starting_structure": "a measured one from the Crystallography Open Database"}, "ground_state": {"method": "r²SCAN+rVV10", "program": "dft", "energy_above_hull_meV_per_atom": 1, "magnetic_order": "none"}, "notes_on_the_results": {"notes": ["Every transition is moved up by 0.75 eV, which without the coupling would make the least direct gap 1.54 eV, as in HSE06. The coupling narrows r²SCAN's least direct gap by 0.43 eV, to 0.37 eV, which the shift makes 1.11 eV. It narrows r²SCAN's band gap by 0.43 eV, and the same change turns the 1.53 eV in HSE06 into 1.11 eV.", "The absorption at 589 nm is rough: near that height above the edge, a sum on this k-mesh without the coupling is up to 20% off the converged absorption. The absorption that is given below without the coupling is the converged one.", "Some polarisation reaches 1 per μm at 1.12 eV, and at 1.22 eV all of them do, a spread of 0.10 eV. By axis, it is first reached at 1.22 eV along a, 1.16 eV along b and 1.12 eV along c.", "Up to 8 eV, the mean ε₂, smoothed by 0.1 eV, has peaks of 1.3 at 1.5 eV, 5.7 at 2.4 eV and 13 at 3.8 eV.", "Light of 589 nm lies above the direct gap, so the index there is the real part of a complex one, which we haven't tested and which can change fast with the wavelength. The mean index doesn't rise from 656 nm to 486, where it is 3.41 and 3.34, so it has no Abbe number.", "Sunlight (AM1.5G) offers 44.1 mA/cm² above the band gap of 1.11 eV, of which a film 500 nm thick on a mirror, with no reflection at its front, absorbs 40.6. With only the radiative loss of a perfect absorber with that gap, a film's efficiency would be 30.4%. That is as uncertain as the absorption near the edge.", "Without the coupling, by the same functional and shift, absorption would reach 1 per μm at 2.07 eV, which is 0.54 eV above its band gap of 1.53 eV; at 589 nm the absorption would be 0.70 per μm and the index 3.20; a film's efficiency would be 21.3%.", "The shift exceeds the unshifted direct gap with the coupling, so the strength of the absorption near the edge is uncertain."]}, "run_times": {"this_property": ["r²SCAN single point (40 atoms, 10 k-points): 29 s on 4 vCPUs (Intel Xeon).", "r²SCAN single point (40 atoms, 60 k-points): 20 s on 16 vCPUs (AMD EPYC).", "r²SCAN single point with band energies, 2 runs (40 atoms, 24 k-points): 21 s (bands at 17 k-points) and 50 s (bands at 69 k-points) on 16 vCPUs (AMD EPYC).", "HSE06 single point with band energies (40 atoms, 6 k-points, bands at 3 k-points): 51 s on 32 vCPUs (Intel Xeon).", "r²SCAN+SOC single point with band energies (40 atoms, 20 k-points, with a search for the band edges over many further k-points): 46 s on 16 vCPUs (AMD EPYC).", "r²SCAN+SOC ground state and band symmetries (40 atoms, 24 k-points): 25 min on 16 vCPUs (AMD EPYC).", "r²SCAN+SOC single point with independent-particle optics (40 atoms, 24 k-points, 192-point k-mesh for the optics, 774 bands): 18 min on 16 vCPUs (AMD EPYC).", "r²SCAN single point with independent-particle optics, 2 runs (40 atoms, 387 bands): 95 s (32 k-points, 16-point k-mesh for the optics, k·p interpolation between the k-points) and 2.0 min (24 k-points, 192-point k-mesh for the optics) on 16 vCPUs (AMD EPYC).", "Together these used 14 vCPU-hours."]}}